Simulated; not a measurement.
{"property": "binding energies and charge levels of a defect pair", "host": "wurtzite ZnO", "formula": "ZnO", "space_group": "P6_3mc", "defect": "Ga on a site of Zn next to Li on a site of Zn", "symbol": "Ga_Zn–Li_Zn", "method": "The defects' values and the gaps are calculated by DFT, and not measured. The main ones are the hybrid HSE06's, with PBE0's and r²SCAN's beside them where those were obtained. The program is the DFT code, a plane-wave PAW code, at 420 eV, with one mean-value k-point in each supercell. In every functional the cell is held at r²SCAN's lattice, and the host's sites and the distances between them are r²SCAN's. At each charge r²SCAN relaxed many starts in the small cell (sites, bonds made or broken, spins and random moves), and the best of those in the main cell. HSE06 then relaxed the best few at the charges that might be stable, with further starts where a carrier might settle on one atom. PBE0, whose gap is wider, relaxed HSE06's lowest states again. Charged cells have Kumagai and Oba's correction (Phys. Rev. B 89, 195205), by our own code, with the static permittivity. Band edges are the perfect crystal's in the same functional, a hybrid's from a coarse mesh plus r²SCAN's change to a fine one, and they aren't shifted to the measured gap. As a check of the size, r²SCAN's lowest structures were relaxed again in the large cell. There is no spin–orbit coupling, dispersion term or vibrational energy. Each run's spin is collinear and fixed. Open shells with no net spin were tried only on dangling bonds in a covalent crystal, or where some moments had turned over by themselves. Holes on separate anions were mostly tried only with parallel spins, so their net spin is undecided.", "known_error": "Against 60 measured levels of pairs, most of them in Si and none a deep one in an oxide, this method's HSE06 missed by 0.09 eV on average and by at most 0.42, so close levels or spins may be in the wrong order, and 14 of the 60 came out metastable or at or beyond a band's edge. Against 18 measured binding energies HSE06 missed by 0.21 eV on average and by at most 0.74, nearly always binding too strongly. Other functionals' values weren't checked against measurements. Levels in wide-gap oxides and nitrides are probably less sure, since they move with the share of exact exchange. The large cell moved about 95% of r²SCAN's levels and bindings by 0.09 eV or less, though it tends to move a layered host's further. Searching 61 defects again, with three times the random moves, found a lower state in HSE06 for 5 of them, by 0.2 to 0.5 eV, and at 7 of 183 stable charges.", "definitions": "The two parts are nearest neighbours of their kinds of site, and an interstitial lies beside its partner or on an atom beside it. A binding energy is the separate parts' energy less the pair's, so it's positive where they attract. At a fixed charge the parts share it in the cheapest way that their counted states allow, which may leave a hole (h⁺) or an electron (e⁻) to the crystal. At a given Fermi level each has its own stable charge, and electrons come and go at that level. A neutral defect is the lowest of its neutral state and its charged ones with their carriers given to the crystal, at the band's edge or self-trapped. Each charge has the lowest sites, shape and spin that were found for it, so a level may join states on unlike sites. Levels are thermodynamic. Stable charges, structures and unlabelled values are HSE06's. A level at or just beyond an edge is of a localised state, and may lie inside the real gap, above all where HSE06's is too narrow. Another functional's values are for the same charges, from its own valence band, and may lie outside its own gap. They're left out where no such state was obtained in it, or its lowest isn't counted. A state isn't counted if a carrier has over 30% of its weight spread on the far half of the atoms, so shallow, hydrogen-like levels are missing, and such a donor or acceptor shows as charged across the gap. Nor is one in which the host breaks down at an extreme charge, by joining its anions with more holes than the parts bring or by further atoms leaving their sites, though most that have a milder charge's shape do count, as do most pairs with v_O at +2. Such states weren't searched in full. A state's energy is its cell's less the perfect cell's, with its electrons exchanged at the valence band's top and no reservoir for its atoms. Its nearest atoms are in Å from its middle. An atom's moment is the spin in its share of the cell, which can be a neighbour's dangling bond's. A small v is a vacancy.", "notes_with_values_in_HSE06_unless_they_name_another_method": ["Some of these results are doubtful; see the notes after them."], "band_gap_eV": {"HSE06": 2.53, "PBE0": 3.21, "r2SCAN": 1.24}, "binding_energies": {"at_fixed_charge": [{"reaction": "Ga_Zn(+1) + Li_Zn(-1) → Ga_Zn–Li_Zn(0)", "binding_eV": {"HSE06": 0.54, "PBE0": 0.54, "r2SCAN": 0.52, "r2SCAN_in_the_large_cell": 0.52}}], "by_fermi_level_in_HSE06": [{"fermi_level": "the valence band's top", "reaction": "Ga_Zn(+1) + Li_Zn(0) + e⁻ → Ga_Zn–Li_Zn(0)", "binding_eV": {"HSE06": 0.41}}, {"fermi_level": "mid-gap", "reaction": "Ga_Zn(+1) + Li_Zn(-1) → Ga_Zn–Li_Zn(0)", "binding_eV": {"HSE06": 0.54}}, {"fermi_level": "the conduction band's bottom", "reaction": "Ga_Zn(+1) + Li_Zn(-1) → Ga_Zn–Li_Zn(0)", "binding_eV": {"HSE06": 0.54}}], "between_neutral_defects_in_HSE06": {"binding_eV": {"HSE06": 2.94}, "with_their_carriers_in_the_crystal": ["Ga_Zn(+1)"]}, "further_apart_in_r2SCAN": {"charge": 0, "about": "Some pairings beyond nearest neighbours, on the nearest pair's kinds of site, each relaxed once at its spin, with no search. A negative energy means that it's bound more strongly.", "pairings": [{"sites_apart_Å": 4.56, "energy_above_the_nearest_pair_eV": {"r2SCAN": 0.16}}, {"sites_apart_Å": 4.56, "energy_above_the_nearest_pair_eV": {"r2SCAN": 0.17}}, {"sites_apart_Å": 4.56, "energy_above_the_nearest_pair_eV": {"r2SCAN": 0.18}}]}}, "stable_charges_in_HSE06": [0], "charge_transition_levels": [], "parts_alone": {"Ga_Zn": {"stable_charges_in_HSE06": [1], "charge_transition_levels": []}, "Li_Zn": {"stable_charges_in_HSE06": [0, -1], "charge_transition_levels": [{"transition": "(0/-1)", "above_valence_band_eV": {"HSE06": 0.13, "PBE0": 0.5}, "below_conduction_band_in_HSE06_eV": 2.4}]}}, "states": [{"method": "HSE06", "charge": 1, "stable_for_fermi_levels_eV": null, "net_spin_μB": 1, "structure": "One Li lies on a 4-fold site of Zn, with 3 O at 1.87 to 1.96 Å. One Ga lies on a 4-fold site of Zn, with 4 O at 1.83 to 1.87 Å. Those two atoms are 3.27 Å apart. Its largest moments, in μB, are 0.72 on O.", "energy_eV": {"HSE06": 2648.22}, "of_which_Kumagai_Oba_correction_eV": 0.104}, {"method": "HSE06", "charge": 0, "stable_for_fermi_levels_eV": [0.0, 2.53], "net_spin_μB": 0, "structure": "One Li lies on a 4-fold site of Zn, with 4 O at 1.94 to 2.07 Å. One Ga lies on a 4-fold site of Zn, with 4 O at 1.83 to 1.89 Å. Those two atoms are 3.20 Å apart.", "energy_eV": {"HSE06": 2647.894}, "of_which_Kumagai_Oba_correction_eV": 0, "nearest_atoms": ["Li 0.80 -0.46 -1.30", "Ga -0.80 0.46 1.30", "O 0.71 -0.41 0.77", "O -2.36 -0.41 0.74", "O -0.83 2.24 0.74", "O -0.83 0.48 3.19", "O 0.80 -2.32 -1.89", "O 2.41 0.47 -1.89", "O -0.82 0.47 -1.88"]}], "search": {"charges_tried": [-2, -1, 0, 1], "r2SCAN_relaxations_in_the_small_cell": 197, "r2SCAN_relaxations_in_the_main_cell": 6, "HSE06_relaxations": 5}, "host_crystal": {"lattice": "relaxed in r²SCAN", "primitive_cell_Å": ["3.2351 0.0000 0.0000", "-1.6176 2.8017 0.0000", "0.0000 0.0000 5.2112"], "atoms_Å": ["Zn 0.0000 1.8678 5.2096", "Zn 1.6176 0.9339 2.6040", "O 0.0000 1.8678 1.9767", "O 1.6176 0.9339 4.5823"], "static_permittivity_in_r2SCAN_xx_yy_zz": [8.8, 8.8, 9.7], "supercells": {"small": {"atoms": 72, "nearest_image_Å": 10}, "main": {"atoms": 140, "nearest_image_Å": 12.4, "matrix": [[2, 4, -1], [1, -3, -1], [-4, -3, -1]], "k_point": [0.23, -0.23, 0.25]}, "large": {"atoms": 280, "nearest_image_Å": 16}}}, "notes_on_the_results": {"notes_with_values_in_HSE06_unless_they_name_another_method": ["Li_Zn(0) has a state whose carrier is too diffuse for this cell (36% of it is on the far half of the atoms), which isn't counted. As the cell gives it, it would be stable by up to 0.06 eV, so a level near that band may be missing.", "HSE06 probably holds Li_Zn's hole far too weakly. Published DFT with a correction for holes (Lany and Zunger, 2009, arXiv:0905.0018) finds a deep acceptor, with the hole on one O and (0/-1) at 0.86 eV above the valence band. If so, whatever rests on neutral Li_Zn, or on a Fermi level at that band, is off by as much as the levels differ."]}, "run_times": ["search of many r²SCAN relaxations, four at a time, in the small cell, 7 runs (72 atoms): 346 to 1,328 s each on 16 vCPUs (AMD EPYC).", "r²SCAN relaxation, in the main cell, 11 runs: 40 to 168 s each on 8 vCPUs (AMD EPYC).", "HSE06 band edges, in the primitive cell (4 atoms): 8 s on 32 vCPUs (AMD EPYC).", "r²SCAN band edges, in the primitive cell, 2 runs (4 atoms): 5 to 10 s each on 32 vCPUs (AMD EPYC).", "HSE06 relaxation, in the main cell, 6 runs: 5 to 25 s each on one H100.", "r²SCAN relaxation, in the large cell: 57 s on 32 vCPUs (AMD EPYC).", "r²SCAN relaxation, in the large cell: 5 s on one H100.", "PBE0 relaxation, in the main cell, 2 runs: 5 to 6 s each on one H100.", "PBE0 band edges, in the primitive cell (4 atoms): 7 s on 32 vCPUs (AMD EPYC)."]}